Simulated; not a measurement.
{"formula": "CaTa2O6", "space_group": "C2/m", "property": "band gap", "method": {"name": "HSE06, without phonons or spin–orbit coupling, but for the values that name the coupling", "program": "dft"}, "notes": ["The change that spin–orbit coupling makes to the gap is from HSE06 made self-consistent with it.", "Coordinates of k are in the reciprocal axes of the conventional cell."], "structure": {"cell": {"a": 9.976, "b": 3.817, "c": 7.241, "beta": 116.1}, "sites": [["Ca", "2a", 0, 0, 0], ["Ta", "4i", 0.1785, 0, 0.626], ["O", "4i", 0.0158, 0, 0.6862], ["O", "4i", 0.2995, 0, 0.4336], ["O", "4i", 0.3369, 0, 0.8786]], "relaxed_in": "r²SCAN", "starting_structure": "a calculated one from the Alexandria database"}, "values": {"band_gap_eV": 5.87, "gap_type": "direct", "valence_top_at": "zone-boundary point k = (1, 0, 0)", "conduction_bottom_at": "zone-boundary point k = (1, 0, 0)", "least_direct_gap_eV": 5.87, "band_gap_with_spin_orbit_eV": 5.86, "least_direct_gap_with_spin_orbit_eV": 5.86}, "measured": ["Measured on CaTa2O6 (phase not stated): band gap 4.0 eV."], "ground_state": {"method": "r²SCAN", "program": "dft", "energy_above_hull_meV_per_atom": 46, "band_gap_eV": 4.75, "band_gap_with_spin_orbit_eV": 4.74, "magnetic_order": "none"}, "notes_on_the_results": {"notes": ["The remaining notes are on the crystal's structure and ground state.", "The crystal lies 46 meV per atom above another structure of this formula, a measured one (COD 9012587) in space group Pnma."], "on_the_method": {"known_error": "In our tests on 35 oxides of early transition metals to which it gave over 4 eV, HSE06's gap was always wider than the measured one, mostly an edge of absorption, by 1.0 eV on average."}}, "run_times": {"this_property": ["HSE06 single point with band energies, 2 runs (9 atoms): 7 s (30 k-points, bands at 1 k-point) and 13 s (50 k-points, bands at 7 k-points) on 16 vCPUs (AMD EPYC).", "HSE06+SOC single point with band energies (9 atoms, 30 k-points, bands at 1 k-point): 38 s on 16 vCPUs (AMD EPYC).", "Together these used 15 vCPU-minutes."]}}